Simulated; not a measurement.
{"formula": "Sn2P2S6", "space_group": "Pc", "property": "relaxed structure and formation energy", "method": {"name": "r²SCAN", "program": "dft", "known_error": "On layered and molecular crystals in our tests, it missed measured formation enthalpies by 0.09 eV per atom on average, and without dispersion forces made volumes 4% too large. Its competing phases and elements may have used one too. Put on one zero, their energies agreed within 0.13 meV per atom in nine of ten, but about one magnetic run in fifty ended in another state."}, "notes": ["The values with spin–orbit coupling rest on a further run, with no atom moved. All the others leave it out.", "The hull is built from a list of measured and predicted phases of these elements, in the same method. Most of those were relaxed by a learned potential and then loosely by DFT, which in a few left the potential's cell as it was.", "A label such as Sn1 counts that element's sites, in the structure's order.", "The gap in r²SCAN is typically 20 to 30% too narrow, by our tests."], "caution": "Some of these results are doubtful; see the notes after them.", "values": {"formation_energy_eV_per_atom": -0.415, "energy_above_hull_meV_per_atom": 0, "cohesive_energy_eV_per_atom": 3.52, "band_gap_eV": 2.38, "gap_is_direct": false, "least_direct_gap_eV": 2.45, "density_g_per_cm3": 3.31, "volume_Å3_per_atom": 24.68, "magnetic_order": "none", "formation_energy_with_spin_orbit_eV_per_atom": -0.41, "band_gap_with_spin_orbit_eV": 2.34, "least_direct_gap_with_spin_orbit_eV": 2.42, "dimensions_of_bonding": 2, "is_polar": true, "nearest_neighbours_Å": {"P–S": 2.01, "Sn–S": 2.67}, "neighbours": {"Sn1": "5 S at 2.68 to 3.20 Å [1 more S at 3.46 Å]", "Sn2": "5 S (3 at 2.67 to 2.83 and 2 at 3.20 to 3.29 Å) [2 more S at 3.58 to 3.64 Å]", "P1 and P2": "3 S at 2.01 to 2.05 Å and 1 P at 2.24 Å", "S1 and S6": "1 P at 2.03 Å and 1 Sn at 2.67 to 2.68 Å (P–S–Sn 87 to 95°)", "S2, S4 and S5": "1 P at 2.01 to 2.03 Å and 2 Sn (1 at 2.70 to 2.86 and 1 at 3.20 to 3.29 Å)", "S3": "1 P at 2.05 Å and 2 Sn at 2.83 and 2.99 Å"}, "shortest_distances_of_other_pairs_Å": {"Sn–P": 3.29}, "lowest_mixture_of_other_formulas": [{"formula": "SnS2", "space_group": "P-3m1", "share_of_atoms": 0.45, "formation_energy_eV_per_atom": -0.492, "structure_is_from": "the Materials Project"}, {"formula": "SnP2S6", "space_group": "R3", "share_of_atoms": 0.45, "formation_energy_eV_per_atom": -0.362, "structure_is_from": "the Materials Project"}, {"formula": "P", "share_of_atoms": 0.1}], "energy_above_that_mixture_meV_per_atom": -31}, "measured": ["Measured at an unlisted temperature: a = 6.513 Å, b = 7.488 Å, c = 11.310 Å and β = 124.00° (Zeitschrift für Naturforschung B 29, 312, 1974; COD 7222638). The relaxed volume is 7.9% larger. In the measured cell, the relaxed fractional coordinates put the farthest atom 0.32 Å from its measured place.", "The measured thermal conductivity of the lattice is 0.58 W/(m K), along a, at 300 K, from the thermal diffusivity, on a single crystal (Oleaga et al., Thermochimica Acta, 2007). In this crystal's measurements, a, b and c should be those of about 6.51, 7.49 and 11.31 Å. They haven't been renamed to suit the calculated cell, which may name its axes otherwise, as may the papers.", "The measured thermal conductivity of the lattice is 0.44 W/(m K), along b, at 300 K, from the thermal diffusivity, on a single crystal (Oleaga et al., Thermochimica Acta, 2007). In this crystal's measurements, a, b and c should be those of about 6.51, 7.49 and 11.31 Å. They haven't been renamed to suit the calculated cell, which may name its axes otherwise, as may the papers.", "A measured gap includes the effects of vibrations and of spin–orbit coupling, which usually narrow it, and an optical one is lower again by the exciton's binding. Where the gap is indirect, a value that isn't said to be direct or indirect may be the lowest direct gap.", "Measured: density 3.54 g/cm³ (298 K).", "Measured: density 3.56 g/cm³.", "Measured: volume 22.86 Å³/atom (diffraction)."], "structure": {"cell": {"a": 6.601, "b": 7.577, "c": 11.885, "beta": 123.88}, "sites": [["Sn", "2a", 0, 0.1042, 0], ["Sn", "2a", 0.4599, 0.3623, 0.5175], ["P", "2a", 0.08, 0.3628, 0.6414], ["P", "2a", 0.3289, 0.1435, 0.7708], ["S", "2a", 0.101, 0.0527, 0.2494], ["S", "2a", 0.3121, 0.4507, 0.1524], ["S", "2a", 0.4889, 0.0681, 0.6723], ["S", "2a", 0.5569, 0.2309, 0.9612], ["S", "2a", 0.8575, 0.2513, 0.4562], ["S", "2a", 0.905, 0.4525, 0.726]], "relaxed_in": "r²SCAN", "before_relaxation": {"source": "a measured one from the Crystallography Open Database", "space_group": "Pc", "cell": {"a": 6.513, "b": 7.488, "c": 11.31, "beta": 124}, "sites": [["Sn", "2a", 0, 0.1144, 0], ["Sn", "2a", 0.4363, 0.3755, 0.5009], ["P", "2a", 0.0682, 0.3608, 0.6566], ["P", "2a", 0.322, 0.1447, 0.7904], ["S", "2a", 0.0979, 0.052, 0.278], ["S", "2a", 0.2975, 0.4483, 0.1672], ["S", "2a", 0.4813, 0.0633, 0.6877], ["S", "2a", 0.5606, 0.2437, 0.9879], ["S", "2a", 0.8361, 0.2511, 0.4628], ["S", "2a", 0.8992, 0.4462, 0.7518]]}}, "notes_on_the_results": {"notes": ["DFT reaches this structure both by itself and after a learned potential has taken the relaxation's first steps. No distortion of lower symmetry was looked for, except any that an order of spins or orbitals brings, so the crystal may be unstable against one.", "Its volume ends 8% larger than in the measured structure from which it began, which is beyond the usual error.", "Through its 5 S, each Sn shares an edge with 1 P, and corners with 4 Sn (Sn–S–Sn 104 to 125°) and 3 P. Through its 3 S, each P shares an edge with 1 Sn, and corners with 3 Sn.", "The strongest bonds, judged by their lengths, form layers, and the shortest contact between those is Sn–S at 3.20 Å.", "The formation energy is relative to grey Sn, black P (measured enthalpies usually start from red P or else from white P, which lies higher) and orthorhombic S₈.", "Another structure of this formula, one from the Materials Project in space group P2_1/c, lies 7 meV per atom above the crystal.", "The relaxed crystal is itself among the listed phases, one from the Materials Project, and the Materials Project or the COD lists a sample in its space group.", "No moments survive from a start with parallel spins.", "The band gap is indirect, from a point near k = (0.06, 0.29, −0.07) to a point near k = (0.5, 0.21, −1). The least direct gap lies at the zone-boundary point k = (0.5, 0, −1). Here k is in the reciprocal axes of the conventional cell."]}, "run_times": {"relaxation_and_ground_state": ["r²SCAN single point, 3 runs (20 atoms): from 12 s (12 k-points) to 38 s (24 k-points, spin-polarised) on 4 vCPUs (AMD EPYC), summing to 82 s.", "r²SCAN relaxation, 3 runs (20 atoms): from 14 s (72 k-points, 2 steps) to 17 s (24 k-points, 9 steps) on 16 vCPUs (AMD EPYC), summing to 46 s.", "r²SCAN single point with band energies, 3 runs (20 atoms, 24 k-points): from 9 s (bands at 18 k-points) to 23 s (bands at 75 k-points) on 16 vCPUs (AMD EPYC), summing to 43 s.", "r²SCAN+SOC single point with band energies (20 atoms, 12 k-points, bands at 14 k-points): 27 s on 16 vCPUs (AMD EPYC).", "Together these used 36 vCPU-minutes."]}}